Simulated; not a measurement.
{"formula": "Sr2NpS4", "space_group": "Pbam", "property": "Bader charges", "method": {"name": "r²SCAN+rVV10, with Bader's analysis of the density", "program": "our DFT code", "known_error": "In our tests on over 100 crystals, our DFT code's and VASP's mean charges of an element differed by 0.01 e in the median, and by about 0.3 e at most, in perchlorates, where our DFT code's match a calculation with all the electrons."}, "notes": ["A Bader charge is not an oxidation state: in a salt it's usually smaller, and in an alloy it also counts how the atoms share the space.", "Our own script averages the atoms' charges, and gives any maximum of the density on a bond between two like atoms of a non-metal or metalloid to those atoms.", "The values leave out spin–orbit coupling.", "The remaining notes are on the crystal's structure and ground state.", "A partly filled 5f shell has several states in r²SCAN, and a calculation can end in one that is up to 0.1 eV per atom above the lowest, with another gap and another ranking of the magnetic orders.", "The ground state's moments on neptunium are the spins alone, without the orbital moments that spin–orbit coupling brings. The real moments on neptunium, and their order, may be quite different, or they may vanish.", "r²SCAN puts the filled 5f levels of neptunium too high and the empty ones too low, so the real gap may be much wider than r²SCAN's.", "r²SCAN+rVV10 can choose the wrong magnetic order, or give one to a crystal that really has none."], "values": {"mean_charges_e": {"Sr": 1.54, "Np": 2.07, "S": -1.28}, "mean_basin_volumes_Å3": {"Sr": 19.1, "Np": 19.3, "S": 31.8}}, "structure": {"cell": {"a": 7.348, "b": 11.994, "c": 4.198}, "sites": [["Sr", "4g", 0.0837, 0.3172, 0], ["Np", "2b", 0, 0, 0.5], ["S", "4g", 0.2303, 0.0486, 0], ["S", "4h", 0.1337, 0.7958, 0.5]], "relaxed_in": "r²SCAN+rVV10", "starting_structure": "a calculated one from the Alexandria database"}, "ground_state": {"method": "r²SCAN+rVV10", "program": "our DFT code", "energy_above_hull_meV_per_atom": null, "magnetic_order": "antiferromagnetic"}, "notes_on_the_results": {"notes": ["The remaining notes are on the crystal's structure and ground state.", "The gap can differ in other magnetic orders that lie close in energy.", "The f electrons can settle in several states here, and a plain start needn't reach the lowest. So after a first relaxation and search of the magnetic orders, our DFT code searched for it, on coarse settings and with no symmetry imposed. The r²SCAN+rVV10 structure and order were then found again, starting from that search's orbitals. A lower state may still exist, as in a larger cell. The crystal isn't compared with competing phases, since their orbitals weren't searched in that way. The ground state wasn't run with spin–orbit coupling."]}, "run_times": {"this_property": ["Our DFT code, r²SCAN+rVV10 single point with Bader charges (14 atoms, 120 k-points, spin-polarised): 3.4 min on 4 vCPUs (Intel Xeon)."]}}